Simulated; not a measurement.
{"formula": "Mg5Ti13O30", "space_group": "Cm", "property": "refractive index and optical absorption", "method": {"name": "r²SCAN+U by independent particles, moved to HSE06's gap, without excitons, local fields, phonons or spin–orbit coupling", "program": "dft", "known_error": "We have no test on magnets, and in our tests on 54 other crystals with direct gaps over 1.2 eV, it missed the refractive index measured below the gap by 3% on average."}, "notes": ["Those differ slightly, which adds to the error of any difference between the runs, and can by itself fail a check.", "HSE06 can hold up moments and open a false gap in a compound that is really a metal, as many with one d electron or a mixed valence are.", "The onsets share the error of HSE06's gap. In our tests on seven magnetic oxides of Ti or V, HSE06's gap was 0.9 to 2.2 eV wider than the measured one.", "Coordinates of k are in the reciprocal axes of the conventional cell.", "The remaining notes are on the crystal's structure and ground state.", "r²SCAN+U can choose the wrong magnetic order, or give one to a crystal that really has none.", "A U can give moments to a compound with one d electron that really has none, as it does the metal SrVO₃, and VO₂, whose ions really pair.", "With a U, an order of the d orbitals can distort a crystal far more than it really does."], "caution": "Some of these results are doubtful; see the notes after them.", "values": {"refractive_index_at_long_wavelengths": 2.33, "electronic_permittivity": 5.45, "refractive_index_at_589_nm": 2.0, "refractive_index_at_589_nm_by_polarisation": {"at 32° from c": 1.92, "along b": 2.0, "at 26° from a": 2.1}, "birefringence_at_long_wavelengths": 0.205, "birefringence_at_589_nm": 0.183, "abbe_number": null, "onset_of_direct_absorption_at_1_per_μm_eV": 1.02, "onset_above_band_gap_eV": 0.11, "onset_of_direct_absorption_at_10_per_μm_eV": 1.14, "direct_absorption_at_589_nm_per_μm": 3.1, "efficiency_of_an_ideal_solar_cell_0.5_μm_thick_by_direct_absorption_percent": 24.6}, "structure": {"cell": {"a": 10.448, "b": 20.053, "c": 10.575, "beta": 96.41}, "sites": [["Mg", "2a", 0, 0, 0], ["Mg", "2a", 0.1641, 0, 0.3317], ["Mg", "2a", 0.4993, 0, 0.0011], ["Mg", "2a", 0.6648, 0, 0.3319], ["Mg", "4b", 0.1564, 0.2499, 0.535], ["Mg", "4b", 0.3246, 0.2501, 0.8707], ["Mg", "4b", 0.4904, 0.2499, 0.2038], ["Ti", "2a", 0.3337, 0, 0.6664], ["Ti", "2a", 0.8334, 0, 0.667], ["Ti", "4b", 0.0482, 0.3419, 0.9787], ["Ti", "4b", 0.0491, 0.1587, 0.9808], ["Ti", "4b", 0.1067, 0.0936, 0.5546], ["Ti", "4b", 0.1068, 0.4064, 0.5544], ["Ti", "4b", 0.2162, 0.3415, 0.3111], ["Ti", "4b", 0.2168, 0.1581, 0.3132], ["Ti", "4b", 0.2722, 0.4068, 0.8923], ["Ti", "4b", 0.2729, 0.0933, 0.8927], ["Ti", "4b", 0.3807, 0.3398, 0.6474], ["Ti", "4b", 0.3834, 0.1586, 0.6464], ["Ti", "4b", 0.4381, 0.4089, 0.2232], ["Ti", "4b", 0.4389, 0.0913, 0.2246], ["O", "2a", 0.0093, 0, 0.1941], ["O", "2a", 0.1793, 0, 0.5301], ["O", "2a", 0.3442, 0, 0.8598], ["O", "2a", 0.5088, 0, 0.1953], ["O", "2a", 0.6826, 0, 0.529], ["O", "2a", 0.8438, 0, 0.8606], ["O", "4b", 0.0327, 0.1808, 0.5877], ["O", "4b", 0.0379, 0.3203, 0.584], ["O", "4b", 0.0643, 0.0917, 0.3731], ["O", "4b", 0.0671, 0.4076, 0.3717], ["O", "4b", 0.0871, 0.3444, 0.1637], ["O", "4b", 0.088, 0.1553, 0.1648], ["O", "4b", 0.1227, 0.4315, 0.9501], ["O", "4b", 0.1237, 0.0687, 0.9509], ["O", "4b", 0.1463, 0.2511, 0.3398], ["O", "4b", 0.1992, 0.1816, 0.9193], ["O", "4b", 0.1997, 0.3188, 0.9183], ["O", "4b", 0.2357, 0.0913, 0.7057], ["O", "4b", 0.2371, 0.4085, 0.7059], ["O", "4b", 0.2489, 0.1563, 0.4947], ["O", "4b", 0.2583, 0.346, 0.4952], ["O", "4b", 0.2881, 0.4317, 0.2806], ["O", "4b", 0.289, 0.0685, 0.2846], ["O", "4b", 0.3099, 0.2531, 0.6746], ["O", "4b", 0.3664, 0.3189, 0.2519], ["O", "4b", 0.3667, 0.1812, 0.2538], ["O", "4b", 0.3991, 0.0925, 0.0399], ["O", "4b", 0.4001, 0.4067, 0.0386], ["O", "4b", 0.421, 0.1573, 0.836], ["O", "4b", 0.4228, 0.3444, 0.8314], ["O", "4b", 0.4578, 0.4334, 0.618], ["O", "4b", 0.4588, 0.0652, 0.6161], ["O", "4b", 0.4803, 0.2511, 0.0092]], "relaxed_in": "r²SCAN+U (U = 1.4 eV on Ti)", "starting_structure": "a calculated one from the Materials Project"}, "ground_state": {"method": "r²SCAN+U", "program": "dft", "energy_above_hull_meV_per_atom": 0, "magnetic_order": "ferromagnetic", "kind_of_order_is_decided_in_this_method": false}, "notes_on_the_results": {"notes": ["Every transition is moved up by 0.57 eV, which makes the least direct gap 1.02 eV, as in HSE06. The band gap in HSE06 is 0.91 eV, and without phonons nothing is absorbed between the two.", "The transition across r²SCAN+U's least direct gap, at the zone-boundary point k = (0, 0, 0.5), is forbidden or nearly so: its Kane energy 2|p|²/m is under 0.01 eV. No transition at that point up to 3.0 eV higher has a mean Kane energy of 1 eV.", "Some polarisation reaches 1 per μm at 1.02 eV, and at 1.14 eV all of them do, a spread of 0.13 eV. The first polarisation lies at 29° from c and the last at 19° from a, 86° apart.", "Up to 8 eV, the mean ε₂, smoothed, has peaks of 3.1 at 1.2 eV and 6.6 at 5.5 eV.", "Light of 589 nm lies above the direct gap, so the index there is the real part of a complex one, which we haven't tested and which can change fast with the wavelength. The mean index rises by 0.1062 from 656 to 486 nm, for an Abbe number of 9.5, which doesn't count, since the crystal absorbs at or near those wavelengths.", "Sunlight (AM1.5G) offers 52.1 mA/cm² above the band gap of 0.91 eV, of which a film 500 nm thick on a mirror, with no reflection at its front, absorbs 43.2 by direct transitions. With only the radiative loss of a perfect absorber with that gap, a film's efficiency would be 24.6%. That is as uncertain as the absorption near the edge.", "The shift exceeds the gap that it corrects, so the strength of the absorption near the edge is uncertain. Where that absorption is strong, the index is uncertain too, even at long wavelengths. In a magnet one shift for all transitions is crude, and those within an ion's own shell, which colour many such crystals, are missing.", "The remaining notes are on the crystal's structure and ground state.", "The crystal's relaxation began in space group Pm with 48 atoms in the primitive cell, and didn't keep that symmetry.", "The magnetic order is undecided, since the lowest states are too close to rank with confidence."]}, "run_times": {"this_property": ["HSE06 single point with band energies (96 atoms, 6 k-points, bands at 3 k-points, spin-polarised): 6.9 min on 32 vCPUs (AMD EPYC).", "PBEsol+U single point, 2 runs (96 atoms, 3 k-points, spin-polarised): 70 s to 1.8 min each on 4 vCPUs (AMD EPYC).", "PBEsol+U search for the lowest filling of the orbitals (96 atoms, 3 k-points, spin-polarised, light settings): 4.2 min on 16 vCPUs (AMD EPYC).", "HSE06 single point with band energies (96 atoms, 6 k-points, bands at 3 k-points, spin-polarised): 51 min on 32 vCPUs (AMD EPYC).", "r²SCAN+U single point with independent-particle optics (96 atoms, 36 k-points, 381 empty bands, spin-polarised): 7.3 h on 32 vCPUs (AMD EPYC).", "r²SCAN+U single point with independent-particle optics (96 atoms, 36 k-points, 1 k-point for the optics, 237 empty bands, spin-polarised): 26 min on 16 vCPUs (AMD EPYC).", "Together these used 274 vCPU-hours."]}}